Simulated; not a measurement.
{"formula": "MnGa2O4", "space_group": "Fd-3m", "property": "dielectric response", "method": {"name": "PBEsol+U (U = 3.9 eV on Mn) perturbation theory, at 0 K, in its magnetic order", "program": "dft", "known_error": "In our tests of PBEsol on magnetic insulators, nearly all with a U, the electronic permittivity was typically 17% above the measured one (17 crystals, whose mean errors ran from 5 to 40%), and the static one typically 15% off, mostly too high, and at worst by about 43% (19, many measured at room temperature)."}, "notes": ["The indices and the reflectance, at normal incidence, hold well below the gap and above the vibrations, and the polarisability is by Clausius and Mossotti's relation.", "Tensors have x along a and y in the plane of a and b, and a Born tensor is that of the atom at its site's listed position, with a row for each direction of the field.", "The listed frequencies are harmonic, at Γ and transverse, with each degenerate set given once. Stability away from Γ wasn't calculated.", "The remaining notes are on the crystal's structure and ground state.", "In our tests on oxides of divalent Mn or Ni, the gap in r²SCAN with a U was mostly too narrow, by up to 1.8 eV.", "r²SCAN+U can choose the wrong magnetic order, or give one to a crystal that really has none."], "structure": {"origin_choice": 2, "cell": {"a": 8.454}, "sites": [["Mn", "8a", 0.125, 0.125, 0.125], ["Ga", "16d", 0.5, 0.5, 0.5], ["O", "32e", 0.2642, 0.2642, 0.2642]], "relaxed_in": "r²SCAN+U (U = 1.7 eV on Mn)", "starting_structure": "a calculated one from the Open Quantum Materials Database"}, "values": {"static_permittivity": 11.1, "electronic_permittivity": 4.27, "ionic_permittivity": 6.85, "refractive_index": 2.07, "principal_refractive_indices": [2.066, 2.066, 2.066], "birefringence": 0.0, "reflectance_below_the_gap": 0.121, "electronic_polarisability_Å3_per_formula_unit": 9.44, "static_permittivity_tensor": [[11.1, 0, 0], [0, 11.1, 0], [0, 0, 11.1]], "electronic_permittivity_tensor": [[4.27, 0, 0], [0, 4.27, 0], [0, 0, 4.27]], "born_charges_e": [{"site": "Mn", "mean": 2.26}, {"site": "Ga", "mean": 3.08, "tensor": [[3.08, 0.34, 0.34], [0.34, 3.08, 0.34], [0.34, 0.34, 3.08]]}, {"site": "O", "mean": -2.1, "tensor": [[-2.1, -0.12, -0.12], [-0.12, -2.1, -0.12], [-0.12, -0.12, -2.1]]}], "infrared_active_frequencies_cm-1": [174, 321, 376, 540], "permittivity_that_each_adds": [0.08, 2.05, 4.17, 0.55], "other_optical_frequencies_cm-1": [132, 189, 205, 289, 341, 376, 378, 454, 512, 571, 668, 682], "highest_polar_longitudinal_frequency_cm-1": 639}, "ground_state": {"method": "r²SCAN+U", "program": "dft", "energy_above_hull_meV_per_atom": 0, "magnetic_order": "antiferromagnetic"}, "notes_on_the_results": {"notes": ["Perturbation theory here doesn't take r²SCAN+U with spin, so the crystal was relaxed again in PBEsol+U, with a U of 3.9 eV on Mn. These results are for that crystal, and the structure that is given is the one from which it began. The new cell is 0.4% larger, and its gap on the k-mesh is 1.97 eV.", "Of the 6.85 that the ions add to the mean permittivity, 4.17 comes from the vibration at 376 cm⁻¹ (kinetic energy 61% O and 37% Ga) and 2.05 from that at 321 cm⁻¹ (62% Ga, 23% Mn and 14% O). The polar vibrations' mean frequency, weighted by what each adds and taken over inverse squares, is 364 cm⁻¹. That leaves out those under 321 cm⁻¹, which together add only 0.08.", "The lowest optical vibration's kinetic energy is 93% Ga, and the highest one's 100% O.", "The structure's symmetry forbids piezoelectricity."]}, "run_times": {"this_property": ["PBEsol+U single point, 2 runs (14 atoms, spin-polarised): 10 s (4×4×4 k-mesh) and 28 s (7×7×7 k-mesh) on 4 vCPUs (AMD EPYC).", "PBEsol+U relaxation (14 atoms, 4×4×4 k-mesh, spin-polarised, 4 steps): 30 s on 4 vCPUs (AMD EPYC).", "PBEsol+U single point with band energies, 2 runs (14 atoms, 7×7×7 k-mesh, spin-polarised): 27 s (bands at 9 k-points) and 35 s (bands at 33 k-points) on 4 vCPUs (AMD EPYC).", "PBEsol+U DFPT Γ-point phonons, permittivity and Born charges with their ground state (14 atoms, 5×5×5 k-mesh, 6×6×6 k-mesh for the field's response in a reduced basis, spin-polarised): 82 s on 16 vCPUs (AMD EPYC).", "Together these used 31 vCPU-minutes."]}}